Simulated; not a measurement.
{"formula": "BaAl2O4", "space_group": "P6_322", "property": "piezoelectric response", "method": {"name": "r²SCAN, from the Berry phases and stresses of strained cells, the Born charges and the vibrations at Γ, at 0 K", "program": "dft", "known_error": "In our tests of r²SCAN on three crystals like wurtzite, d₃₃ was 2 to 20% from the measured one, and a soft crystal's coefficients, or those whose electrons' and atoms' parts largely cancel, can be much further off."}, "notes": ["The coefficients are the independent ones of one domain, in Voigt's notation, with x along a and y in the plane of a and b. e is for a held strain, and d for a free crystal. Both change sign in the inverted crystal.", "The remaining notes are on the crystal's structure and ground state.", "The gap in r²SCAN is typically 20 to 30% too narrow, by our tests."], "caution": "Some of these results are doubtful; see the notes after them.", "structure": {"cell": {"a": 5.204, "c": 8.895}, "sites": [["Ba", "2b", 0, 0, 0.25], ["Al", "4f", "1/3", "2/3", 0.0541], ["O", "2c", "1/3", "2/3", 0.25], ["O", "6g", 0.6464, 0, 0]], "relaxed_in": "r²SCAN", "starting_structure": "a calculated one from the Materials Project"}, "values": {"largest_longitudinal_e_C_per_m2": null, "largest_longitudinal_d_pC_per_N": null, "largest_shear_d_pC_per_N": null, "size_of_hydrostatic_d_pC_per_N": null, "largest_longitudinal_g_mV_m_per_N": null, "largest_thickness_coupling_k2_percent": null, "largest_shear_thickness_coupling_k2_percent": null, "largest_clamped_film_e31f_C_per_m2": null, "largest_harvesting_figure_GPa": null, "e_C_per_m2": null, "d_pC_per_N": null}, "ground_state": {"method": "r²SCAN", "program": "dft", "energy_above_hull_meV_per_atom": 0, "magnetic_order": "none"}, "notes_on_the_results": {"notes": ["The numbers that follow are only as calculated, and are too unsure to count as results. A small error in the forces would change the coefficients e by more than a quarter, mostly through the vibration at 62 cm⁻¹. That vibration's kinetic energy is 91% O.", "Piezoelectric stress coefficient, with x along a and y in the plane of a and b: e₁₄ = 0.83 C/m². Strain coefficient, for a free crystal, as calculated but too unsure to count: d₁₄ = 30.4 pC/N.", "Elastic constants, with the atoms free and no field: C₁₁ = 148, C₁₂ = 68.0, C₁₃ = 50.3, C₃₃ = 225 and C₄₄ = 27.3 GPa.", "Its symmetry allows a shear response alone, and no longitudinal one. Of e₁₄, 0.00 comes from the electrons with the atoms held, and +0.83 from the atoms' shifts, to which the vibration at 62 cm⁻¹ (91% O, by kinetic energy) gives +1.19.", "A plate's most nearly longitudinal thickness vibration has a coupling k² of under 0.1%, however the plate is cut. A shear thickness vibration's k² is too unsure to count as a result, since a small error in the forces would change it by more than a quarter.", "A clamped film's transverse coefficient e₃₁,f is too unsure to count as a result, since a small error in the forces would change it by more than a quarter.", "The strain coefficients d are too unsure to count one by one, since together they would change by more than a quarter with C₁₁, C₂₂, … C₆₆ each 1 GPa stiffer and the vibrations stiffer by their likely error. Most of that change comes from the vibrations, the lowest of which is at 62 cm⁻¹. So stiffened, the largest shear coefficient would be 18.1 pC/N. The crystal isn't polar, so an equal pressure on all sides gives no polarisation.", "Those oversensitive figures came out as follows: the shear k² 4.5%, e₃₁,f 0.83 C/m², e₃₁,f²/ε 6.0 GPa and the largest shear coefficient 30.4 pC/N.", "The remaining notes are on the crystal's structure and ground state.", "The crystal's relaxation began in space group C2 with 14 atoms in the primitive cell, and ended within 0.03 Å of the higher symmetry of space group P6_322."]}, "run_times": {"this_property": ["r²SCAN DFPT Γ-point phonons, permittivity and Born charges with their ground state (14 atoms, 50 k-points, further k-points of its own for the field's response): 41 s on 16 vCPUs (AMD EPYC).", "r²SCAN single point with Berry-phase polarisation, 9 runs (14 atoms, 75 k-points): 12 to 21 s each on 4 vCPUs (AMD EPYC), summing to 2.5 min.", "Together these used 21 vCPU-minutes."]}}